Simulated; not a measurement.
{"formula": "CaTi2O5", "space_group": "Pbam", "property": "point defect", "of": {"defect": "Nb on Ti's site", "site": ["Ti", "4h", 0.1152, 0.6424, 0.5]}, "method": {"name": "DD-RSH-CAM supercell at one k-point, with the atoms held where r²SCAN left them after a search in PBEsol, and corrected for its size", "program": "VASP 6.6.1, with our DFT code for the band gap and the permittivities, and pydefect 0.10.1 for the correction", "known_error": "Seventeen donors' levels were 0.19 eV from measured ones on average, but the six deeper than 0.1 eV were 0.4 off and the worst 1.7."}, "notes": ["Only the nearest neighbours are listed, so longer bonds may be left out.", "The remaining notes are on the crystal's structure and ground state.", "In a wide-gap oxide of Ti, V, Nb, Ta, Mo or W, the gap in r²SCAN is typically 0 to 15% below the measured edge of absorption, by our tests."], "caution": "Some of these results are doubtful; see the notes after them.", "structure": {"cell": {"a": 7.559, "b": 8.531, "c": 5.854}, "sites": [["Ca", "4g", 0.1362, 0.3353, 0], ["Ti", "4e", 0, 0, 0.2407], ["Ti", "4h", 0.1152, 0.6424, 0.5], ["O", "4f", 0, 0.5, 0.2871], ["O", "4g", 0.1566, 0.0564, 0], ["O", "4h", 0.1585, 0.0742, 0.5], ["O", "8i", 0.1046, 0.7946, 0.2606]], "relaxed_in": "r²SCAN", "starting_structure": "a guess, made by putting other elements into another crystal's structure, and relaxing or resizing it with learned potentials"}, "values": {"host_band_gap_eV": 5.52, "stable_charges": null, "transition_levels": [{"charges": "+2/+1", "above_valence_band_eV": 0.62, "below_conduction_band_eV": 4.9}, {"charges": "+1/0", "above_valence_band_eV": null, "below_conduction_band_eV": null}]}, "ground_state": {"method": "r²SCAN", "program": "our DFT code", "energy_above_hull_meV_per_atom": 0, "magnetic_order": "none"}, "notes_on_the_results": {"notes": ["Charges from +2 to −1 were calculated, in a supercell of 64 atoms whose images lie 9.6 Å apart. There, at one mean-value k-point, away from Γ, VASP relaxed 13 defect structures with PBEsol, and then, with r²SCAN, the best at each charge that the defect held. A relaxation stops, often at its first step in the second functional, once it is predicted to gain under 4 meV more in the first or 8 meV in the second, and that gain is counted. One that runs out of steps may have up to 50 meV left. The size correction (after Kumagai and Oba) uses a static permittivity of 15 to 44 by axis. Of two sites it is on the one that is lowest at a charge of +1, by 0.46 eV in PBEsol. Its other charges were started only there, and on another site its levels may differ.", "VASP then ran DD-RSH-CAM on three of the defect's structures and on the perfect cell, with the atoms held. Those are the states that were stable in r²SCAN or might become so, with any other spin that lay lowest in PBEsol but that neither of the two could hold, and the hybrid hasn't tested any other charge. The valence-band top is the perfect cell's highest level, moved by r²SCAN's step from its k-point to the true top, and the gap of 5.5 eV is DD-RSH-CAM's by our DFT code. DD-RSH-CAM's share of exact exchange falls from 100% at short range to 21% at long range, which is the inverse of the crystal's electronic permittivity, and is half way between at 0.3 Å. Where a band edge is made of d levels whose shell isn't full, DD-RSH-CAM's gap can be far too wide: by 1 to 3 eV in the monoxides from MnO to NiO (Liu et al., 2020, J. Phys.: Condens. Matter 32, 015502). In our tests it is 0.7 eV too wide in TiO₂, whose shell is empty, and in LiCoO₂, whose cobalt has no moment, it is 6.5 eV where HSE06 gives 4.2.", "The study in r²SCAN has these doubts. An electron traps itself beside it by 0.57 eV, and in the perfect crystal by 0.43 eV, so the defect hardly binds it, and the energy and levels at a charge of 0 aren't counted. The hybrid ran only on its structures, so a level beside a charge of 0 isn't settled here either.", "As the Fermi level rises through the gap, the defect's charge seems to go from +2 to +1, then 0. (+2/+1) lies 0.62 eV above the valence-band top and 4.90 eV below the conduction-band bottom. (+1/0) isn't settled, and came out 4.59 eV above the valence-band top and 0.94 eV below the conduction-band bottom. No negative state was found to be stable in the gap (but no starting structure put a second electron into the first one's distortion).", "Counting from the valence-band top, the study from r²SCAN's energies, in HSE06's gap of 4.3 eV, has (+1/0) at 3.72 eV. That puts (+1/0) 0.57 eV below HSE06's conduction-band bottom. That study's energy at a charge of 0 isn't plain r²SCAN's, whose self-interaction tends to spread a carrier. The trapped electron's energy is taken from its orbital, as calculated in the same structure without that carrier. Not all of that study's levels are settled.", "At a charge of +1, it has 5 O at 1.86 to 2.00 Å, where Ti had 5 O at 1.81 to 1.95 Å. At a charge of 0, with one unpaired electron and 78% of the atoms' spin on two Ti, it has 5 O at 1.84 to 2.01 Å, where Ti had 5 O at 1.81 to 1.95 Å. At a charge of +2, with one unpaired electron and 59% of the atoms' spin on two O, it has 5 O at 1.86 to 2.00 Å, where Ti had 5 O at 1.81 to 1.95 Å.", "At a charge of +2, DD-RSH-CAM leaves a force of 2.9 eV/Å, net of any in the perfect cell, on an atom, so that state might gain up to some tenths of an eV by relaxing. With self-interaction taken out, the study in r²SCAN traps an electron 0.57 eV from the conduction-band bottom, at a charge of 0. Methods can differ by half an eV or more on such a carrier, even on one structure.", "Where Nb has a partly filled d or f shell, its levels are less sure, since its structures and spins come from semilocal functionals, and a hybrid too can misplace such a shell. At a charge of −1 the extra electrons spread widely from each of the search's usual starting structures that settled in PBEsol, whose conduction band lies too low. So four distorted starting structures were relaxed again at a k-point where that band lies 0.25 eV higher. None gave a settled structure with those electrons localised in the gap. A DX centre isn't ruled out.", "In the study in r²SCAN, the last hole at a charge of +2 is bound hardly more deeply, if at all, than one that traps itself in the perfect crystal, which gains 0.72 eV with its self-interaction avoided. So it may belong or pass to the host, and that charge may not be stable."]}, "run_times": {"this_property": ["Our DFT code, r²SCAN DFPT permittivity and Born charges with their ground state (32 atoms, 24 k-points, further k-points of its own for the field's response): 24 s on 16 vCPUs (AMD EPYC).", "Our DFT code, RPA@r²SCAN dielectric matrix at one q-point with its ground state (32 atoms, 2 k-points, 1,575 empty bands, 150 eV screening cutoff): 50 s on 16 vCPUs (AMD EPYC).", "Our DFT code, DD-RSH-CAM single point (32 atoms, 16 k-points): 2.2 min on 16 vCPUs (AMD EPYC).", "Our DFT code, DD-RSH-CAM's screened stand-in single point with band energies (32 atoms, 16 k-points, bands at 4 k-points): 3.5 min on 16 vCPUs (AMD EPYC).", "Our DFT code, r²SCAN single point (32 atoms, 24 k-points): 18 s on 4 vCPUs (AMD EPYC).", "Our DFT code, HSE06 single point with band energies (32 atoms, 16 k-points, bands at 4 k-points): 3.1 min on 16 vCPUs (AMD EPYC).", "Our DFT code, r²SCAN single point with band energies (32 atoms, 54 k-points, bands at 4 k-points): 24 s on 4 vCPUs (AMD EPYC).", "Our DFT code, r²SCAN DFPT Γ-point phonons, permittivity and Born charges with their ground state (32 atoms, 24 k-points, further k-points of its own for the field's response): 92 s on 16 vCPUs (AMD EPYC).", "pydefect, finite-size charge corrections, 23 runs: 2 to 3 s each on 4 vCPUs, summing to 49 s.", "Its runs, timed or not, include those on the perfect crystal, and the semilocal search for the defect's structures."]}}